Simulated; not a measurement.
{"material": "amorphous SiO₂/largely crystalline HfO₂ with an oxide layer of 75% Ba and 25% Pb", "family": "dipole layers between amorphous silica and largely crystalline hafnia", "design": {"dopant": "Pb", "codopant": "Ba", "share": 75}, "added_cations_1e14_per_cm2": {"Ba": 5.44, "Pb": 1.81}, "method": "Learned potentials made this structure. NEP89 quenched the two films, and PET-MAD relaxed them, and then, with every mass set to 25 u, melted the middle of the stack at 5000 K, held it at 3200 K for 4.5 ps, cooled it to 1400 K in 9 ps and then to 100 K, and relaxed it. r²SCAN at 500 eV (PAW, Γ point, dipole correction) then relaxed it for up to 12 steps, towards 0.12 eV/Å. Atoms tagged 0 stayed where the potentials put them, and those tagged 2 moved as one body. The undoped stacks' and crystalline oxides' values were calculated beforehand in the DFT code, with the same PAW files. A threshold shift is the vacuum step of a blank, which is the same stack with a layer of HfO₂, less this stack's.", "check_against_measurements": "This method missed its check: for six elements, differences between mean shifts were 0.32 V off, where 0.25 was allowed and predicting no change gives 0.44. That supports a large change's direction, and not its size. The other quantities are unchecked. No measured shift was compared for Ba. No measured shift was compared for Pb.", "limits": "There is no silicon channel, gate metal or fixed charge, and the layer was put at the interface by hand. The potentials have no explicit long-range electrostatics. PET-MAD's energies favour large dipoles more than r²SCAN's do, so it probably exaggerates differences between layers. The slab's free faces can set its gap. The melt's height is fixed by an assumed volume for each oxide, which the added thickness mostly repeats.", "note": "This is one small glass. Its step scatters from glass to glass by 0.6 to 1.2 V, depending on the layer, so only the mean of many is a prediction. A state's shares are as the DFT code divides it among the atoms, and another division would give other shares.", "zero_of_the_shifts": "The blank only adds HfO₂ to HfO₂, which should shift nothing, yet its vacuum step lies 0.26 ± 0.05 V from that of the stack with no layer, for an unknown cause. So the zero of these shifts is unsure by about that much, and those from the blank were mostly more negative than the measured ones.", "threshold_shift_of_all_cells_V": {"mean": -1.368, "standard_error": 0.085, "cells": 128, "mean_from_the_stack_with_no_layer": -1.103}, "r2SCAN": {"vacuum_step_hafnia_less_silica_eV": 0.392, "slab_gap_eV": 3.404, "highest_filled_state_shares": {"O": 0.95, "Si": 0.0, "Hf": 0.05, "Ba": 0.0, "Pb": 0.0}, "lowest_empty_state_shares": {"O": 0.39, "Si": 0.02, "Hf": 0.02, "Ba": 0.03, "Pb": 0.54}, "threshold_shift_V": -2.778, "largest_force_left_eV_per_angstrom": 0.101, "dopants": {"Ba": {"effective_coordination_number": 5.59, "oxygen_bond_angstrom": 2.728, "share_of_its_oxygens_on_Si": 0.52, "share_of_its_oxygens_on_Hf": 0.52}, "Pb": {"effective_coordination_number": 2.81, "oxygen_bond_angstrom": 2.303, "share_of_its_oxygens_on_Si": 0.33, "share_of_its_oxygens_on_Hf": 0.67}}, "Si_O_Si_bridges": 44, "oxygens_on_one_Si": 8, "O_O_bonds": 0}, "structure_from_the_learned_potentials": {"cell_angstrom": [10.5, 10.5, 30.0], "elements": "O Si Si Si O O O Si O O O Si Si O Si O Si Si Si O Si O O Si O O O Si Si O O O O O Si O O Si O O Si O O O O Si O O Si O O O O Si O Si O O O Si Si O O Si O O O O O O O O Hf O O Hf O O O O Hf O O Hf Hf O Hf O O O Hf O Hf O O O O O Hf O Hf O O O Hf O O Hf O O Hf Hf O O Hf O O O O Hf Hf O O O O Hf O Hf O O Hf O O O Hf O O O Hf O Hf O O Hf Ba O Pb Ba O O O Ba O Ba O O Pb Ba O Ba", "tags": "1110001111100100011011100101100111000101100000110010101100000111001000012121221112122112221111122121211122121111212222112211112222121122222211211111111111111111", "positions_angstrom": [[4.446, 2.846, 12.444], [4.247, 4.269, 11.67], [6.519, 7.221, 9.335], [1.159, 3.825, 6.166], [6.919, 7.622, 6.181], [6.469, 1.469, 6.403], [9.685, 4.497, 10.134], [8.055, 4.53, 10.526], [9.405, 0.913, 13.268], [7.629, 0.833, 11.362], [5.617, 8.376, 10.103], [8.874, 3.632, 6.491], [10.361, 4.846, 8.666], [2.326, 3.109, 13.943], [3.841, 4.795, 5.969], [1.033, 4.197, 7.752], [7.846, 0.888, 7.08], [7.084, 1.433, 9.966], [4.822, 9.827, 10.02], [4.77, 3.497, 5.57], [1.888, 4.611, 13.447], [10.077, 0.592, 10.638], [2.153, 9.098, 13.114], [8.081, 8.376, 7.065], [1.217, 0.791, 8.402], [7.013, 7.262, 12.817], [1.856, 8.238, 7.583], [8.115, 8.349, 13.447], [0.622, 10.39, 9.627], [8.982, 2.022, 6.784], [10.392, 9.069, 9.035], [6.689, 10.24, 18.218], [8.837, 9.113, 12.109], [6.757, 5.22, 14.5], [2.26, 1.358, 7.3], [3.602, 4.779, 7.568], [3.718, 9.927, 8.793], [9.047, 0.236, 11.866], [2.317, 4.683, 5.377], [7.376, 3.071, 10.105], [3.339, 1.981, 13.312], [7.567, 8.204, 8.624], [1.594, 2.268, 6.151], [10.159, 4.002, 5.539], [4.715, 6.122, 5.648], [6.066, 3.047, 6.453], [5.425, 5.298, 12.066], [5.587, 0.776, 9.895], [0.318, 7.854, 8.058], [0.245, 6.421, 8.832], [1.72, 9.701, 10.597], [8.157, 9.908, 6.524], [3.84, 0.907, 14.358], [4.162, 3.597, 8.511], [7.958, 4.781, 12.146], [6.755, 5.628, 12.966], [7.372, 3.883, 5.929], [3.384, 2.216, 8.112], [7.768, 0.681, 8.666], [3.17, 9.232, 7.416], [5.41, 7.195, 6.658], [4.148, 3.997, 10.066], [7.299, 5.918, 9.974], [2.576, 10.082, 11.932], [5.585, 6.609, 8.172], [2.811, 0.039, 6.523], [4.128, 9.831, 11.493], [9.612, 7.793, 6.938], [8.996, 4.578, 7.814], [4.389, 8.449, 6.726], [5.712, 3.369, 8.025], [9.327, 7.569, 14.148], [4.335, 10.455, 24.194], [3.772, 8.613, 19.525], [5.808, 10.456, 22.81], [2.826, 10.487, 20.279], [3.043, 8.713, 24.567], [8.328, 6.955, 22.615], [9.49, 7.466, 19.456], [6.622, 7.41, 18.653], [9.822, 2.077, 17.538], [8.331, 3.456, 22.616], [8.225, 5.221, 18.678], [4.335, 3.456, 24.197], [6.919, 5.209, 23.101], [1.747, 8.798, 20.979], [10.266, 5.757, 18.685], [5.802, 6.957, 22.807], [0.236, 1.705, 24.618], [0.236, 8.707, 24.62], [6.023, 1.622, 18.802], [9.815, 0.174, 17.303], [0.927, 3.372, 20.36], [4.811, 0.433, 20.035], [1.956, 5.146, 21.036], [3.082, 10.457, 22.609], [5.483, 8.705, 24.622], [9.844, 4.697, 20.54], [9.587, 3.456, 24.198], [0.619, 3.81, 18.388], [1.669, 5.21, 23.095], [2.327, 0.782, 18.589], [1.732, 6.568, 18.687], [1.171, 2.183, 16.522], [1.672, 1.708, 23.094], [0.551, 6.959, 22.804], [4.378, 5.955, 20.15], [6.922, 1.706, 23.102], [7.27, 1.696, 20.852], [9.79, 2.187, 19.861], [5.7, 9.04, 19.436], [7.798, 6.818, 20.219], [5.807, 3.457, 22.81], [7.049, 5.152, 21.056], [1.672, 8.708, 23.093], [0.556, 10.458, 22.804], [0.234, 5.207, 24.62], [5.481, 5.207, 24.623], [7.804, 2.529, 18.296], [4.226, 4.141, 20.77], [9.585, 6.957, 24.197], [8.333, 10.45, 22.617], [3.68, 7.409, 16.339], [5.72, 3.476, 19.677], [1.678, 1.583, 21.066], [8.094, 3.542, 20.171], [3.08, 3.458, 22.613], [9.59, 10.454, 24.196], [8.294, 5.209, 24.571], [8.296, 1.708, 24.572], [2.254, 6.157, 16.612], [3.04, 5.212, 24.566], [2.952, 3.28, 19.574], [4.718, 2.099, 17.403], [6.921, 8.706, 23.1], [3.076, 6.966, 22.611], [0.555, 3.459, 22.805], [3.044, 1.709, 24.566], [4.332, 6.958, 24.195], [5.484, 1.706, 24.623], [2.688, 7.056, 20.346], [3.226, 4.523, 17.029], [8.294, 8.706, 24.573], [2.766, 2.584, 17.644], [0.489, 7.209, 12.069], [2.356, 1.163, 12.24], [7.518, 1.436, 14.501], [9.404, 4.888, 14.889], [0.05, 6.235, 16.762], [2.043, 5.704, 14.624], [0.412, 4.778, 12.887], [4.585, 8.857, 14.483], [2.879, 4.987, 12.163], [0.875, 0.374, 14.936], [6.947, 8.619, 20.942], [8.981, 2.457, 15.765], [9.003, 0.101, 20.427], [8.625, 8.563, 16.987], [7.341, 9.378, 14.435], [5.747, 5.16, 17.306]]}, "structure_after_r2SCAN": {"cell_angstrom": [10.5, 10.5, 30.0], "elements": "O Si Si Si O O O Si O O O Si Si O Si O Si Si Si O Si O O Si O O O Si Si O O O O O Si O O Si O O Si O O O O Si O O Si O O O O Si O Si O O O Si Si O O Si O O O O O O O O Hf O O Hf O O O O Hf O O Hf Hf O Hf O O O Hf O Hf O O O O O Hf O Hf O O O Hf O O Hf O O Hf Hf O O Hf O O O O Hf Hf O O O O Hf O Hf O O Hf O O O Hf O O O Hf O Hf O O Hf Ba O Pb Ba O O O Ba O Ba O O Pb Ba O Ba", "tags": "1110001111100100011011100101100111000101100000110010101100000111001000012121221112122112221111122121211122121111212222112211112222121122222211211111111111111111", "positions_angstrom": [[4.507, 2.838, 12.383], [4.284, 4.271, 11.65], [6.531, 7.204, 9.337], [1.159, 3.825, 6.166], [6.919, 7.622, 6.181], [6.469, 1.469, 6.403], [9.696, 4.473, 10.118], [8.07, 4.507, 10.512], [9.476, 0.842, 13.247], [7.654, 0.816, 11.364], [5.623, 8.36, 10.088], [8.874, 3.632, 6.491], [10.361, 4.846, 8.666], [2.384, 3.09, 13.861], [3.841, 4.795, 5.969], [1.033, 4.197, 7.752], [7.846, 0.888, 7.08], [7.1, 1.419, 9.978], [4.841, 9.814, 10.005], [4.77, 3.497, 5.57], [1.889, 4.551, 13.341], [10.091, 0.618, 10.607], [2.204, 9.087, 13.084], [8.081, 8.376, 7.065], [1.217, 0.791, 8.402], [7.076, 7.246, 12.716], [1.856, 8.238, 7.583], [8.194, 8.311, 13.346], [0.63, 10.385, 9.626], [8.982, 2.022, 6.784], [10.392, 9.069, 9.035], [6.928, 10.228, 17.977], [8.891, 9.084, 12.008], [6.829, 5.252, 14.47], [2.26, 1.358, 7.3], [3.602, 4.779, 7.568], [3.718, 9.927, 8.793], [9.084, 0.213, 11.838], [2.317, 4.683, 5.377], [7.387, 3.054, 10.087], [3.395, 1.973, 13.24], [7.567, 8.204, 8.624], [1.594, 2.268, 6.151], [10.159, 4.002, 5.539], [4.715, 6.122, 5.648], [6.066, 3.047, 6.453], [5.457, 5.303, 12.047], [5.602, 0.762, 9.891], [0.318, 7.854, 8.058], [0.245, 6.421, 8.832], [1.731, 9.685, 10.582], [8.157, 9.908, 6.524], [3.904, 0.899, 14.276], [4.162, 3.597, 8.511], [7.974, 4.746, 12.122], [6.8, 5.626, 12.933], [7.372, 3.883, 5.929], [3.384, 2.216, 8.112], [7.768, 0.681, 8.666], [3.17, 9.232, 7.416], [5.41, 7.195, 6.658], [4.173, 4.018, 10.045], [7.318, 5.894, 9.94], [2.608, 10.07, 11.902], [5.585, 6.609, 8.172], [2.811, 0.039, 6.523], [4.154, 9.8, 11.472], [9.612, 7.793, 6.938], [8.996, 4.578, 7.814], [4.389, 8.449, 6.726], [5.712, 3.369, 8.025], [9.41, 7.517, 14.022], [4.626, 10.419, 23.993], [4.057, 8.572, 19.323], [6.099, 10.42, 22.608], [3.097, 10.446, 20.072], [3.334, 8.677, 24.365], [8.619, 6.918, 22.413], [9.73, 7.455, 19.312], [6.878, 7.4, 18.456], [10.067, 2.059, 17.412], [8.622, 3.419, 22.415], [8.488, 5.192, 18.508], [4.626, 3.42, 23.995], [7.211, 5.172, 22.899], [2.03, 8.761, 20.771], [10.504, 5.744, 18.555], [6.094, 6.921, 22.606], [0.527, 1.669, 24.416], [0.527, 8.671, 24.418], [6.282, 1.6, 18.621], [10.022, 0.156, 17.15], [1.216, 3.338, 20.178], [5.084, 0.404, 19.842], [2.25, 5.108, 20.83], [3.373, 10.421, 22.407], [5.774, 8.668, 24.421], [10.117, 4.66, 20.37], [9.878, 3.419, 23.996], [0.903, 3.802, 18.213], [1.96, 5.174, 22.894], [2.629, 0.736, 18.366], [1.973, 6.538, 18.514], [1.387, 2.147, 16.37], [1.964, 1.672, 22.892], [0.842, 6.923, 22.603], [4.654, 5.903, 19.897], [7.214, 1.67, 22.901], [7.546, 1.654, 20.653], [10.07, 2.152, 19.666], [5.971, 9.037, 19.232], [8.033, 6.803, 20.048], [6.098, 3.421, 22.608], [7.306, 5.123, 20.86], [1.963, 8.672, 22.891], [0.848, 10.421, 22.602], [0.525, 5.171, 24.418], [5.772, 5.171, 24.421], [8.056, 2.506, 18.131], [4.492, 4.115, 20.59], [9.876, 6.92, 23.995], [8.624, 10.414, 22.415], [3.752, 7.424, 16.127], [5.984, 3.436, 19.512], [1.963, 1.541, 20.857], [8.359, 3.513, 20.012], [3.371, 3.422, 22.411], [9.881, 10.418, 23.994], [8.585, 5.172, 24.369], [8.587, 1.672, 24.37], [2.399, 6.128, 16.452], [3.331, 5.176, 24.365], [3.24, 3.239, 19.379], [5.003, 2.149, 17.213], [7.212, 8.67, 22.898], [3.367, 6.93, 22.409], [0.846, 3.422, 22.603], [3.335, 1.673, 24.364], [4.623, 6.922, 23.994], [5.775, 1.67, 24.421], [2.977, 7.024, 20.149], [3.424, 4.504, 16.795], [8.585, 8.67, 24.371], [3.023, 2.564, 17.448], [0.634, 7.173, 12.082], [2.416, 1.159, 12.161], [7.656, 1.416, 14.53], [9.496, 4.889, 14.841], [0.21, 6.274, 16.631], [1.996, 5.682, 14.482], [0.419, 4.665, 12.757], [4.719, 8.903, 14.412], [2.901, 4.976, 12.09], [1.011, 0.296, 14.893], [7.213, 8.612, 20.738], [9.194, 2.455, 15.635], [9.293, 0.051, 20.239], [8.822, 8.501, 16.832], [7.449, 9.324, 14.36], [5.937, 5.091, 17.223]]}, "run_times": ["melt and quench of 2 cells with the learned potential PET-MAD, 64 runs (160 atoms): 2,989 to 5,808 s each on 4 vCPUs (AMD EPYC, Intel Xeon).", "r²SCAN relaxation, 128 runs (160 atoms): 133 to 1,210 s each on 16 vCPUs (AMD EPYC, Intel Xeon).", "HSE06 single point, 4 runs (160 atoms): 426 to 1,100 s each on 16 vCPUs (AMD EPYC, Intel Xeon)."]}